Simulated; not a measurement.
{"formula": "C14H14Sn", "space_group": "P-1", "property": "Mössbauer parameters", "of": {"nucleus": "119Sn"}, "method": {"name": "r²SCAN+rVV10", "program": "dft", "known_error": "In our tests its isomer shifts missed 27 measured ones by 0.12 mm/s on average, and its splittings were typically a quarter off, and too large for tin(II)."}, "notes": ["The parameters are for atoms at rest. Velocities are for the γ ray of 23.87 keV. The splitting has the sign of eQVzz, for the excited level's tabulated quadrupole moment Q of −132 mb (Stone, IAEA, INDC(NDS)-0833, 2021).", "The isomer shift is against CaSnO₃ or SnO₂, from the density at the nucleus by a straight line that is fitted to the measured shifts of 27 sites. How well it ranks similar crystals hasn't been tested.", "Spin–orbit coupling is left out, which can move the gradients at and beside Sn. In our tests it moved some heavy elements' by next to nothing, and Bi's in Bi₂Se₃ by over half.", "The remaining notes are on the crystal's structure and ground state.", "In a crystal of molecules, the gap in r²SCAN+rVV10 was typically 35 to 45% narrower than by G₀W₀ in our tests."], "structure": {"cell": {"a": 7.296, "b": 7.887, "c": 10.47, "alpha": 107.7, "beta": 109.09, "gamma": 90.03}, "sites": [["Sn", "2i", 0.1612, 0.1985, 0.0463], ["C", "2i", 0.0084, 0.315, 0.6344], ["C", "2i", 0.0444, 0.8834, 0.7512], ["C", "2i", 0.0654, 0.8249, 0.6151], ["C", "2i", 0.0796, 0.2833, 0.5102], ["C", "2i", 0.1098, 0.707, 0.0518], ["C", "2i", 0.1329, 0.1814, 0.2411], ["C", "2i", 0.2015, 0.0025, 0.8643], ["C", "2i", 0.1994, 0.7898, 0.4311], ["C", "2i", 0.2314, 0.8721, 0.5878], ["C", "2i", 0.2524, 0.3378, 0.5015], ["C", "2i", 0.2743, 0.2877, 0.366], ["C", "2i", 0.3657, 0.0451, 0.8357], ["C", "2i", 0.3847, 0.9807, 0.6994], ["C", "2i", 0.4139, 0.3906, 0.1216], ["H", "2i", -0.0048, 0.5418, 0.3158], ["H", "2i", 0.1059, 0.2659, 0.7165], ["H", "2i", 0.0889, 0.6266, 0.115], ["H", "2i", 0.166, 0.6274, 0.9705], ["H", "2i", 0.2153, 0.8228, 0.1218], ["H", "2i", 0.2091, 0.8933, 0.3831], ["H", "2i", 0.3108, 0.7015, 0.4138], ["H", "2i", 0.3693, 0.4202, 0.595], ["H", "2i", 0.3974, 0.5137, 0.1979], ["H", "2i", 0.4098, 0.3371, 0.3609], ["H", "2i", 0.4281, 0.4223, 0.0309], ["H", "2i", 0.4857, 0.1365, 0.9207], ["H", "2i", 0.455, 0.6656, 0.8291], ["H", "2i", 0.516, 0.0217, 0.6844]], "relaxed_in": "r²SCAN+rVV10", "starting_structure": "a measured one from the Crystallography Open Database"}, "values": {"sites": {"Sn": {"isomer_shift_mm_per_s": 1.23, "quadrupole_splitting_mm_per_s": -0.68, "Vzz_1e21_V_per_m2": 7.9, "asymmetry": 0.51, "Vzz_axis": "along b"}}}, "ground_state": {"method": "r²SCAN+rVV10", "program": "dft", "energy_above_hull_meV_per_atom": 177, "magnetic_order": "none"}, "notes_on_the_results": {"notes": ["By Löwdin's projections, Sn's valence shell holds 1.06 s and 1.92 p electrons, of which the p orbital along the axis of Vzz holds 0.65 electrons, and the two across it 0.64 each on average. These counts move charge from anions to cations, so they compare only between sites with like neighbours, and to about 0.03 electron. In our tests an imbalance of under 0.2 electron followed the gradient poorly. In a few test crystals an s electron was worth about +3.6 mm/s of shift, and a p electron −0.4.", "The remaining notes are on the crystal's structure and ground state.", "Its volume ends 6% smaller than in the measured structure from which it began. The calculation leaves out thermal and zero-point expansion."]}, "run_times": {"this_property": ["r²SCAN+rVV10 single point with electric field gradients (58 atoms, 84 k-points): 21 s on 16 vCPUs (AMD EPYC).", "r²SCAN+rVV10 single point (58 atoms, 84 k-points): 41 s on 16 vCPUs (AMD EPYC).", "Together these used 17 vCPU-minutes."]}}